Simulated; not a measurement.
{"formula": "Zn2FeSbO6", "space_group": "R3", "property": "electric field gradients and quadrupole couplings", "method": {"name": "r²SCAN+U (U = 2.5 eV on Fe)", "program": "dft", "known_error": "In our tests on 74 crystals, none a known magnet or with a U, 83 quadrupole couplings lay typically 10% from the measured ones, but small ones can be far off, and in four salts with nearly degenerate d orbitals Fe's Mössbauer splittings were mostly 1.6 to 3 times too large."}, "notes": ["The gradients are for atoms at rest. Vzz is the tensor's principal value of largest size. A coupling is the size of eQVzz/h, for the isotope's tabulated quadrupole moment Q (Stone, IAEA, INDC(NDS)-0833, 2021). A site's number counts its element's sites in the structure's order.", "Spin–orbit coupling is left out, which can move the gradients at and beside Sb. In our tests it moved some heavy elements' by next to nothing, and Bi's in Bi₂Se₃ by over half.", "The gradients are those of the magnetic state, whose order, uneven filling of the orbitals or slight distortion can give a site a gradient or an asymmetry that the structure's symmetry forbids. Where it makes a site's atoms differ, the largest is given. An NQR line leaves out the hyperfine field of that order, which would split it.", "The remaining notes are on the crystal's structure and ground state.", "In our tests on oxides, the gap in r²SCAN with a U missed measured ones by 0.5 eV on average, and was about as often too wide as too narrow.", "r²SCAN+U can choose the wrong magnetic order, or give one to a crystal that really has none."], "caution": "Some of these results are doubtful; see the notes after them.", "values": {"sites": {"Zn1": {"Vzz_1e21_V_per_m2": 5.48, "asymmetry": 0.0, "isotope": "67Zn", "quadrupole_coupling_size_MHz": 16.2, "highest_NQR_line_MHz": 4.85}, "Zn2": {"Vzz_1e21_V_per_m2": 5.88, "asymmetry": 0.0, "isotope": "67Zn", "quadrupole_coupling_size_MHz": 17.4, "highest_NQR_line_MHz": 5.21}, "Fe": {"Vzz_1e21_V_per_m2": 0.78, "asymmetry": 0.03}, "Sb": {"Vzz_1e21_V_per_m2": 0.67, "asymmetry": 0.01, "Vzz_axis": "along c", "isotope": "121Sb", "quadrupole_coupling_size_MHz": 8.77, "highest_NQR_line_MHz": 2.63}, "O1": {"Vzz_1e21_V_per_m2": 8.42, "asymmetry": 0.64, "isotope": "17O", "quadrupole_coupling_size_MHz": 5.21, "highest_NQR_line_MHz": 1.46}, "O2": {"Vzz_1e21_V_per_m2": 6.57, "asymmetry": 0.89, "isotope": "17O", "quadrupole_coupling_size_MHz": 4.07, "highest_NQR_line_MHz": 1.1}}}, "structure": {"cell": {"a": 5.177, "c": 13.759}, "sites": [["Zn", "3a", 0, 0, 0], ["Zn", "3a", 0, 0, 0.4954], ["Fe", "3a", 0, 0, 0.2184], ["Sb", "3a", 0, 0, 0.7135], ["O", "9b", 0.0396, 0.3468, 0.7857], ["O", "9b", 0.0425, 0.6872, 0.2874]], "relaxed_in": "r²SCAN+U (U = 2.5 eV on Fe)", "starting_structure": "a calculated one from the Alexandria database"}, "ground_state": {"method": "r²SCAN+U", "program": "dft", "energy_above_hull_meV_per_atom": 21, "magnetic_order": "antiferromagnetic"}, "notes_on_the_results": {"notes": ["By Löwdin's projections, Sb's p orbital along the axis of Vzz holds 0.61 electrons, and the two across it 0.60 each on average. These counts move charge from anions to cations, so they compare only between sites with like neighbours, and to about 0.03 electron. In our tests an imbalance of under 0.2 electron followed the gradient poorly.", "Where the asymmetry is near 1, Vzz's sign and axis say little."]}, "run_times": {"this_property": ["r²SCAN+U single point with electric field gradients (20 atoms, 216 k-points, spin-polarised): 77 s on 16 vCPUs (AMD EPYC).", "r²SCAN+U single point (20 atoms, 216 k-points, spin-polarised): 96 s on 16 vCPUs (AMD EPYC).", "Together these used 46 vCPU-minutes."]}}